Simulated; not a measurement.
{"formula": "C24H30Cl4N4O2", "space_group": "P-1", "property": "refractive index and optical absorption", "method": {"name": "r²SCAN+rVV10 by independent particles, moved to HSE06's gap, without excitons, local fields, phonons or spin–orbit coupling", "program": "dft", "known_error": "In our tests on three crystals of molecules or rare-gas atoms the refractive index was 6 to 9% too high, partly because their relaxed cells are denser than the measured ones."}, "notes": ["Local fields, which are strong in a molecule or a molecular ion, would lower the index most along its bonds, and can halve the birefringence, though they hardly changed a carbonate's.", "The onsets rest on HSE06's gap, which is too narrow in such crystals, and leave out excitons, which lower a real edge and so take back much of that error, or reverse it. In our two tests, that gap lay 0.3 and 0.4 eV above the measured edge of absorption.", "Coordinates of k are in the reciprocal axes of the conventional cell.", "The remaining notes are on the crystal's structure and ground state.", "In a crystal of molecules, the gap in r²SCAN+rVV10 was typically 35 to 45% narrower than by G₀W₀ in our tests."], "structure": {"cell": {"a": 8.846, "b": 8.949, "c": 9.556, "alpha": 64.07, "beta": 77.95, "gamma": 68.9}, "sites": [["C", "2i", 0.0101, 0.0258, 0.2905], ["C", "2i", 0.0414, 0.0379, 0.4227], ["C", "2i", 0.0877, 0.0959, 0.1459], ["C", "2i", 0.1549, 0.1225, 0.4044], ["C", "2i", 0.1805, 0.4504, 0.9001], ["C", "2i", 0.1989, 0.1788, 0.1323], ["C", "2i", 0.2035, 0.5441, 0.6122], ["C", "2i", 0.2334, 0.1923, 0.2606], ["C", "2i", 0.2558, 0.5365, 0.7427], ["C", "2i", 0.3713, 0.6183, 0.7219], ["C", "2i", 0.3732, 0.7105, 0.4468], ["C", "2i", 0.4304, 0.7062, 0.5724], ["H", "2i", 0.0606, 0.0875, 0.0445], ["H", "2i", 0.0756, 0.0384, 0.7031], ["H", "2i", 0.0592, 0.4537, 0.8888], ["H", "2i", 0.1135, 0.4847, 0.6189], ["H", "2i", 0.1764, 0.5138, 0.9765], ["H", "2i", 0.1852, 0.134, 0.5027], ["H", "2i", 0.2213, 0.6325, 0.3728], ["H", "2i", 0.2851, 0.1974, 0.9065], ["H", "2i", 0.319, 0.2593, 0.2477], ["H", "2i", 0.3486, 0.6981, 0.0559], ["H", "2i", 0.3936, 0.2561, 0.9909], ["H", "2i", 0.386, 0.8516, 0.905], ["H", "2i", 0.4124, 0.6166, 0.8223], ["H", "2i", 0.4122, 0.7785, 0.3272], ["H", "2i", 0.4815, 0.2267, 0.4494], ["O", "2i", 0.4367, 0.7327, 0.9803], ["N", "2i", 0.2632, 0.6295, 0.4704], ["N", "2i", 0.2751, 0.2611, 0.9799], ["Cl", "2i", 0.1522, 0.6225, 0.2001], ["Cl", "2i", 0.3262, 0.1036, 0.7407]], "relaxed_in": "r²SCAN+rVV10", "starting_structure": "a measured one from the Crystallography Open Database"}, "values": {"refractive_index_at_long_wavelengths": 1.77, "electronic_permittivity": 3.12, "refractive_index_at_589_nm": 1.82, "refractive_index_at_589_nm_by_polarisation": {"at 52° from b": 1.57, "at 41° from a": 1.86, "at 48° from c": 1.99}, "birefringence_at_long_wavelengths": 0.36, "birefringence_at_589_nm": 0.419, "abbe_number": 19, "onset_of_direct_absorption_at_1_per_μm_eV": 3.63, "onset_above_band_gap_eV": 0.02, "onset_of_direct_absorption_at_10_per_μm_eV": 4.15, "direct_absorption_at_589_nm_per_μm": 0, "efficiency_of_an_ideal_solar_cell_0.5_μm_thick_by_direct_absorption_percent": 0.6}, "ground_state": {"method": "r²SCAN+rVV10", "program": "dft", "energy_above_hull_meV_per_atom": 176, "magnetic_order": "none"}, "notes_on_the_results": {"notes": ["Every transition is moved up by 0.77 eV, which makes the least direct gap 3.63 eV, as in HSE06. The band gap in HSE06 is 3.60 eV, and without phonons nothing is absorbed between the two.", "The transition across r²SCAN+rVV10's least direct gap, at a point near k = (0.32, 0.27, −0.23), is weak: its Kane energy 2|p|²/m is 0.03 eV, as a mean over polarisations. The first transition at that point whose mean Kane energy is 1 eV or more lies 0.54 eV higher.", "Some polarisation reaches 1 per μm at 3.63 eV, and at 4.09 eV all of them do, a spread of 0.46 eV. The first polarisation lies at 61° from c and the last at 11° from a, 68° apart. In between, the strongest absorption falls back to 0.00 per μm, at 3.94 eV.", "Up to 11 eV, the mean ε₂, smoothed by 0.1 eV, has peaks of 2.7 at 4.3 eV, 3.8 at 5.7 eV and 3.1 at 6.3 eV."]}, "run_times": {"this_property": ["HSE06 single point with band energies (64 atoms, 18 k-points, bands at 8 k-points): 41 s on 32 vCPUs (Intel Xeon).", "r²SCAN+rVV10 single point with independent-particle optics (64 atoms, 36 k-points, 247 bands, k·p interpolation between the k-points): 50 s on 16 vCPUs (Intel Xeon).", "r²SCAN+rVV10 single point with independent-particle optics (64 atoms, 36 k-points, 1 k-point for the optics, 90 empty bands): 51 s on 16 vCPUs (Intel Xeon).", "Together these used 49 vCPU-minutes."]}}